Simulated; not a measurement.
{"subject": "A step of wet etching: the Ga–Sb bond of Ga(OH)₂(H₂O)–SbH₂, attacked in water by H₃PO₄, with 3 further water molecules", "context": "The cluster is a free molecule that stands for one site of GaSb, with no lattice to hold it. A metal starts with at most four neighbours here, fewer than it has in many solids, and so may react far more easily than its film. Its levels include its uptake of water, which is taken to be fast, so they aren't like for like with a nonmetal's. It can take up only the case's own few waters, which it shares with any second metal, so it may still have too few. The etchant is met in hot phosphoric acid. Clusters and etchants are crossed systematically, so this needn't be a workable etch, and one step's rate isn't a film's etch rate.", "cluster_smiles": "[OH][Ga:1]([OH])(<-[OH2])[SbH2:2]", "etchant_smiles": "[OH:3]P(O)(O)=O", "numbered_atoms": "1 is the centre, 2 leaves it, and 3 or an atom like it attacks. Protons on N, O, S and halogens are free to move, so the names are of the starting forms.", "total_charge": 0, "method": {"search": "A learned potential (OrbMol-v2), with a correction for the solvent that we fitted to DFT, searched at random for the complexes, intermediates and saddles, with protons passing directly or by way of the other molecules. It kept only paths on which the named etchant breaks the named bond, though a water may bind the centre too, and which leave the cluster's other bonds whole. So an attack by another of the molecules, on another bond or on a capping group may be faster. Most of that search ran on a quicker network that we taught to copy the potential, which then refined the lowest. A second search tried more of the waters on each metal, and other ways of sharing them and their protons, at the minima and saddles of the likelier paths, and a third did so again at those that then seemed to decide the barrier. DFT converged those that seemed clearly lower, and ωB97M-V chose among them. B3LYP-D4 binds each of a metal's ligands about 10 kJ/mol more weakly than ωB97M-V. That, and its liking for H₃O⁺, were then allowed for in choosing those forms, the paths and the side wells. All structures are closed shells, so no path by way of radicals, or of the solid's own electrons and holes, was searched.", "structures_and_vibrations": "B3LYP-D4 in PySCF, in a C-PCM continuum of water with SMD's radii (but at least 2 Å for metals), then converged the lowest candidates, followed each saddle downhill to both its ends by relaxations in short steps, and gave the vibrations, by differences of its forces. Its basis is def2-SVP on H to F, and def2-TZVP on heavier atoms without the main groups' f functions, with diffuse functions on N, chalcogens and halogens. Every structure, vibration and energy here is from DFT or beyond. ", "energies": "Final energies are single points by PySCF, in the def2-TZVPD basis with density fitting, in SMD's continuum of water at 25 °C, with SMD18's radii for Br and I and at least 2 Å for each metal. Elements past Kr have def2's scalar-relativistic core potentials, and there is no other relativity, no spin–orbit coupling and no counterpoise correction. The second continuum is C-PCM, with 1.2 times the van der Waals radii (1.32 Å for H, and at least 2.4 Å for metals) and no surface tensions. The values in a vacuum are on the same structures. There most ions with two or more negative charges don't bind their last electrons, which only the basis holds in. CCSD(T) is a composite estimate of its basis limit in a vacuum, with ωB97M-V's solvation energy added: Hartree–Fock in quadruple zeta, MP2's correlation extrapolated from triple and quadruple zeta (both by PySCF), and Psi4's DLPNO-CCSD(T) less its local MP2 in triple zeta, with its normal cut-offs, but for a tight one on pairs and looser ones on triples. The bases are jun-cc-pV(n+d)Z for H, B to F and Al to Cl, cc-pwCVnZ for the d block, and aug-cc-pwCVnZ less its highest diffuse shell for the heavier p block, with core potentials from Cu on. The d block's outer cores and the heavier p block's d shells are correlated, and other cores are frozen. On 14 small reactions of ours, the local approximation was 0.014 eV (0.6% of their mean size) from canonical CCSD(T) on average, and at most 0.04 eV (3%), and bound every complex a little too weakly.", "charges_and_bond_orders": "Charges, Wiberg's bond orders (both in intrinsic atomic orbitals) and frontier levels are ωB97M-V's in SMD. Atoms are numbered by their lines in that point's own structure, and angles are in degrees.", "free_energies": "A free energy adds to each method's energy the zero-point and thermal terms of a rigid rotor and harmonic oscillator, with Grimme's free-rotor entropy for soft modes, at 1 mol/L. Each state is the lowest arrangement that was found for it, with no symmetry number or entropy of conformers, so values are for one bond. Changes of conformer and of hydrogen bonds, the moves of protons away from an intermediate's centre or within the reactants' and products' complexes, and a metal's uptake of water are all taken to be fast.", "barriers_and_rates": "The barrier is the largest rise in free energy along the path, from the separate reactants, their complex, or any intermediate that is reached before that rise's top. B3LYP-D4, with estimated thermal terms, judges which minima off the path are so reached. But where such a minimum seemed deep enough to raise the barrier, and its way in lay within about 30 kJ/mol of that top, ωB97M-V at 25 °C settles it for all methods. Every method's barrier is along the path that is lowest by ωB97M-V, which needn't be its own lowest. Rates are Eyring's, with no tunnelling or recrossing. The continuum is that of pure water at 25 °C at every temperature, which is a rough stand-in for a hot or concentrated bath, and its own entropy is counted in the energy. Bringing molecules together costs a gas's entropy here, so a barrier from the separate reactants probably grows too fast with temperature, by roughly 15 kJ/mol in 100 K, and these rates give no reliable activation energy."}, "known_errors": "These calculations missed their check against measurements, in every method. On 31 measured rates of molecules in water, ωB97M-V's barriers are 13 kJ/mol (17%) off on average, which is over a hundredfold in rate. It orders 49 of 53 clearly different pairs of molecules' rates rightly, but its differences are about as far off as the measured ones are large. Against 19 etch rates of Si, Ge and their compounds, each taken as one site's barrier, it's 27 kJ/mol (30%) off, and orders only 16 of 21 clear pairs rightly, so it doesn't predict selectivities. Its 22 activation energies are 30 kJ/mol (51%) too low on average. No molecule tested an oxidation, fluoride's attack on Si, or any bond of Si or Ge but Si–O, and nothing tested HfO₂, ZrO₂, a low-k film or any III–V compound but AlN. For metals, ωB97M-V's barriers are 15 kJ/mol (29%) too low on average for eight exchanges on dissolved Al and Ga. Against nine etch rates of metals' oxides they are 44 (54%) too low, and order only 8 of 14 clear pairs rightly. In our own tests, three new searches in place of the one, with an earlier and less thorough way of following them up, moved 102 barriers by 4 kJ/mol (6%) on average, 13 of them by over 10, and by at most 26. Converging and vibrating the structures again in a triple-zeta basis on every atom moved 21 smaller cases' barriers by 1.2 kJ/mol (1.4%) on average, and by at most 4. The forces leave out the grid's response. Adding it, on a finer grid, moved 34 structures' free energies by 0.3 kJ/mol on average (0.4% of a typical barrier), and by at most 3.", "separate_reactants": {"about": "The zero of every level is the cluster alone at 1 mol/L, and the etchant together with its waters at 1 mol/L, each in the continuum. Its metal has taken up no more water there, so the other levels include any that it then binds.", "cluster": {"centre": "Ga2", "centre's_charge": 1.0, "centre's_neighbours": [{"atoms": "Ga2–Sb5", "group": "SbH₂, which leaves", "length_ang": 2.626, "bond_order": 0.97, "charge": 0.12}, {"atoms": "Ga2–O1", "group": "OH", "length_ang": 1.858, "bond_order": 0.68, "charge": -0.94, "hydrogen_bonds_accepted": 0, "angle_from_the_leaving_atom": 124}, {"atoms": "Ga2–O3", "group": "OH₂", "length_ang": 2.106, "bond_order": 0.33, "charge": -0.68, "hydrogen_bonds_accepted": 0, "angle_from_the_leaving_atom": 106}, {"atoms": "Ga2–O4", "group": "OH", "length_ang": 1.86, "bond_order": 0.68, "charge": -0.95, "hydrogen_bonds_accepted": 0, "angle_from_the_leaving_atom": 123}], "highest_filled_eV": -8.536, "lowest_empty_eV": 0.557}, "etchant_with_its_waters": {"molecules": "H₃PO₄ + 3 H₂O", "highest_filled_eV": -11.023, "imaginary_modes_counted_as_real_per_cm": ["14i"]}}, "mechanism": "binding first: the metal takes a new group, beside its waters or in place of one, and the bond breaks afterwards", "lowest_path_found": [{"point": "the reactants' complex", "molecules": "GaSbH₇O₃⁺ + H₂PO₄⁻ + 3 H₂O", "free_energy_at_25_C_kJ_per_mol": {"ωB97M-V": -20.8, "PBE0-D3(BJ)": -32.5, "r²SCAN-D4": -32.2, "LC-ωPBE-D3(BJ)": -21.8, "ωB97M-V in C-PCM": -25.5}, "energy_without_thermal_terms_by_ωB97M-V_kJ_per_mol": -98.8, "centre": "Ga2", "centre's_charge": 0.97, "centre's_neighbours": [{"atoms": "Ga2–Sb5", "group": "SbH₂, which leaves", "length_ang": 2.609, "bond_order": 1.04, "charge": 0.2}, {"atoms": "Ga2–O1", "group": "OH₂", "length_ang": 1.977, "bond_order": 0.45, "charge": -0.71, "hydrogen_bonds_accepted": 0, "angle_from_the_leaving_atom": 113}, {"atoms": "Ga2–O3", "group": "OH", "length_ang": 1.867, "bond_order": 0.65, "charge": -0.86, "hydrogen_bonds_accepted": 1, "angle_from_the_leaving_atom": 131}, {"atoms": "Ga2–O4", "group": "OH₂", "length_ang": 1.979, "bond_order": 0.45, "charge": -0.72, "hydrogen_bonds_accepted": 0, "angle_from_the_leaving_atom": 112}], "imaginary_modes_counted_as_real_per_cm": ["11i"]}, {"point": "saddle 1", "what": "Between the two ends of its descents, Ga2–O10 forms.", "unstable_mode_per_cm": "87i", "that_mode_mostly_changes": ["Ga2–O10"], "free_energy_at_25_C_kJ_per_mol": {"ωB97M-V": 10.0, "PBE0-D3(BJ)": 5.1, "r²SCAN-D4": 2.3, "LC-ωPBE-D3(BJ)": 12.6, "ωB97M-V in C-PCM": 3.7}, "energy_without_thermal_terms_by_ωB97M-V_kJ_per_mol": -69.5, "centre": "Ga2", "centre's_charge": 0.94, "centre's_neighbours": [{"atoms": "Ga2–Sb5", "group": "SbH₂, which leaves", "length_ang": 2.605, "bond_order": 1.04, "charge": 0.21}, {"atoms": "Ga2–O1", "group": "OH₂", "length_ang": 2.06, "bond_order": 0.38, "charge": -0.7, "hydrogen_bonds_accepted": 0, "angle_from_the_leaving_atom": 109}, {"atoms": "Ga2–O3", "group": "OH", "length_ang": 1.873, "bond_order": 0.63, "charge": -0.85, "hydrogen_bonds_accepted": 1, "angle_from_the_leaving_atom": 128}, {"atoms": "Ga2–O4", "group": "OH₂", "length_ang": 1.996, "bond_order": 0.42, "charge": -0.71, "hydrogen_bonds_accepted": 0, "angle_from_the_leaving_atom": 117}, {"atoms": "Ga2–O10", "group": "O(P)", "length_ang": 2.577, "bond_order": 0.17, "charge": -1.04, "hydrogen_bonds_accepted": 1, "angle_from_the_leaving_atom": 88}]}, {"point": "intermediate 1", "what": "an intermediate with the bond whole, and a new group other than water on the metal", "molecules": "GaSbH₇PO₆ + 4 H₂O", "free_energy_at_25_C_kJ_per_mol": {"ωB97M-V": -28.9, "PBE0-D3(BJ)": -37.6, "r²SCAN-D4": -36.5, "LC-ωPBE-D3(BJ)": -30.5, "ωB97M-V in C-PCM": -35.6}, "energy_without_thermal_terms_by_ωB97M-V_kJ_per_mol": -105.4, "centre": "Ga2", "centre's_charge": 0.96, "centre's_neighbours": [{"atoms": "Ga2–Sb5", "group": "SbH₂, which leaves", "length_ang": 2.609, "bond_order": 1.03, "charge": 0.19}, {"atoms": "Ga2–O1", "group": "OH₂", "length_ang": 1.962, "bond_order": 0.47, "charge": -0.72, "hydrogen_bonds_accepted": 0, "angle_from_the_leaving_atom": 110}, {"atoms": "Ga2–O3", "group": "OH", "length_ang": 1.885, "bond_order": 0.61, "charge": -0.84, "hydrogen_bonds_accepted": 2, "angle_from_the_leaving_atom": 128}, {"atoms": "Ga2–O10", "group": "O(P)", "length_ang": 1.936, "bond_order": 0.5, "charge": -0.96, "hydrogen_bonds_accepted": 1, "angle_from_the_leaving_atom": 114}]}, {"point": "saddle 2", "what": "Between the two ends of its descents, H23 moves from O11 to Sb5 and H24 moves from O8 to O11.", "unstable_mode_per_cm": "846i", "that_mode_mostly_changes": ["O11–H23", "Sb5–H23"], "free_energy_at_25_C_kJ_per_mol": {"ωB97M-V": 62.5, "PBE0-D3(BJ)": 45.2, "r²SCAN-D4": 42.2, "LC-ωPBE-D3(BJ)": 45.0, "ωB97M-V in C-PCM": 64.4}, "energy_without_thermal_terms_by_ωB97M-V_kJ_per_mol": -1.7, "centre": "Ga2", "centre's_charge": 1.06, "centre's_neighbours": [{"atoms": "Ga2–Sb5", "group": "SbH₃, which leaves", "length_ang": 2.616, "bond_order": 0.86, "charge": 0.47}, {"atoms": "Ga2–O1", "group": "OH", "length_ang": 1.864, "bond_order": 0.64, "charge": -0.88, "hydrogen_bonds_accepted": 1, "angle_from_the_leaving_atom": 116}, {"atoms": "Ga2–O3", "group": "OH", "length_ang": 1.858, "bond_order": 0.65, "charge": -0.89, "hydrogen_bonds_accepted": 1, "angle_from_the_leaving_atom": 123}, {"atoms": "Ga2–O10", "group": "O(P)", "length_ang": 1.908, "bond_order": 0.51, "charge": -0.98, "hydrogen_bonds_accepted": 0, "angle_from_the_leaving_atom": 103}], "other_changing_bonds": [{"atoms": "Sb5–H23", "length_ang": 1.834, "bond_order": 0.7}, {"atoms": "O11–H23", "length_ang": 1.425, "bond_order": 0.25}]}, {"point": "intermediate 2", "what": "an intermediate with the bond whole, and a new group other than water on the metal", "molecules": "GaSbH₇PO₆ + 4 H₂O", "free_energy_at_25_C_kJ_per_mol": {"ωB97M-V": 22.8, "PBE0-D3(BJ)": 19.0, "r²SCAN-D4": 17.6, "LC-ωPBE-D3(BJ)": 4.7, "ωB97M-V in C-PCM": 32.1}, "energy_without_thermal_terms_by_ωB97M-V_kJ_per_mol": -42.0, "centre": "Ga2", "centre's_charge": 1.13, "centre's_neighbours": [{"atoms": "Ga2–Sb5", "group": "SbH₃, which leaves", "length_ang": 2.659, "bond_order": 0.74, "charge": 0.69}, {"atoms": "Ga2–O1", "group": "OH", "length_ang": 1.848, "bond_order": 0.67, "charge": -0.88, "hydrogen_bonds_accepted": 1, "angle_from_the_leaving_atom": 112}, {"atoms": "Ga2–O3", "group": "OH", "length_ang": 1.853, "bond_order": 0.66, "charge": -0.88, "hydrogen_bonds_accepted": 1, "angle_from_the_leaving_atom": 109}, {"atoms": "Ga2–O9", "group": "O(P)", "length_ang": 1.864, "bond_order": 0.57, "charge": -0.97, "hydrogen_bonds_accepted": 0, "angle_from_the_leaving_atom": 114}]}, {"point": "saddle 3", "what": "Between the two ends of its descents, Ga2–Sb5 breaks.", "unstable_mode_per_cm": "14i", "that_mode_mostly_changes": ["Ga2–Sb5"], "free_energy_at_25_C_kJ_per_mol": {"ωB97M-V": 12.2, "PBE0-D3(BJ)": 21.7, "r²SCAN-D4": 5.8, "LC-ωPBE-D3(BJ)": 9.1, "ωB97M-V in C-PCM": 10.4}, "energy_without_thermal_terms_by_ωB97M-V_kJ_per_mol": -52.2, "note": "By ωB97M-V, with the thermal terms, it lies under a neighbouring minimum, and so is no barrier from that side.", "centre": "Ga2", "centre's_charge": 1.26, "centre's_neighbours": [{"atoms": "Ga2–Sb5", "group": "SbH₃, which leaves", "length_ang": 3.276, "bond_order": 0.26, "charge": 0.45}, {"atoms": "Ga2–O1", "group": "OH₂", "length_ang": 2.035, "bond_order": 0.38, "charge": -0.7, "hydrogen_bonds_accepted": 0, "angle_from_the_leaving_atom": 86}, {"atoms": "Ga2–O3", "group": "OH", "length_ang": 1.863, "bond_order": 0.65, "charge": -0.88, "hydrogen_bonds_accepted": 1, "angle_from_the_leaving_atom": 87}, {"atoms": "Ga2–O4", "group": "OH₂", "length_ang": 2.065, "bond_order": 0.35, "charge": -0.69, "hydrogen_bonds_accepted": 0, "angle_from_the_leaving_atom": 86}, {"atoms": "Ga2–O10", "group": "O(P)", "length_ang": 1.889, "bond_order": 0.54, "charge": -0.99, "hydrogen_bonds_accepted": 0, "angle_from_the_leaving_atom": 77}, {"atoms": "Ga2–O13", "group": "OH₂", "length_ang": 1.986, "bond_order": 0.41, "charge": -0.71, "hydrogen_bonds_accepted": 0, "angle_from_the_leaving_atom": 174}]}, {"point": "the products' complex", "molecules": "GaH₆PO₇ + SbH₃ + 3 H₂O", "free_energy_at_25_C_kJ_per_mol": {"ωB97M-V": -15.1, "PBE0-D3(BJ)": -15.0, "r²SCAN-D4": -22.3, "LC-ωPBE-D3(BJ)": -23.6, "ωB97M-V in C-PCM": -13.5}, "energy_without_thermal_terms_by_ωB97M-V_kJ_per_mol": -68.0, "centre": "Ga2", "centre's_charge": 1.39, "centre's_neighbours": [{"atoms": "Ga2–Sb5", "group": "SbH₃, which leaves", "length_ang": 3.979, "bond_order": 0.04, "charge": 0.37}, {"atoms": "Ga2–O1", "group": "OH", "length_ang": 1.823, "bond_order": 0.73, "charge": -0.92, "hydrogen_bonds_accepted": 0}, {"atoms": "Ga2–O3", "group": "OH", "length_ang": 1.84, "bond_order": 0.66, "charge": -0.88, "hydrogen_bonds_accepted": 1}, {"atoms": "Ga2–O4", "group": "OH₂", "length_ang": 1.945, "bond_order": 0.45, "charge": -0.71, "hydrogen_bonds_accepted": 0}, {"atoms": "Ga2–O10", "group": "O(P)", "length_ang": 1.859, "bond_order": 0.57, "charge": -0.97, "hydrogen_bonds_accepted": 0}], "imaginary_modes_counted_as_real_per_cm": ["22i"]}], "barrier": {"at_25_C_kJ_per_mol": {"ωB97M-V": 91.4, "PBE0-D3(BJ)": 82.7, "r²SCAN-D4": 78.8, "LC-ωPBE-D3(BJ)": 75.5, "ωB97M-V in C-PCM": 100.0}, "range_over_the_methods_kJ_per_mol": 24.5, "that_range_as_percent_of_ωB97M-V's_barrier": 27, "by_ωB97M-V_it_runs": "from intermediate 1 to saddle 2", "its_parts_by_ωB97M-V_kJ_per_mol": {"energy_in_a_vacuum": 106.8, "the_continuum": -3.0, "zero_point_energy": -16.0, "thermal_enthalpy": -2.6, "minus_T_times_entropy": 6.3}, "the_same_rise_by_the_structures'_B3LYP-D4_kJ_per_mol": 91.9}, "rates": [{"celsius": 25, "barrier_by_ωB97M-V_kJ_per_mol": 91.4, "log10_of_the_rate_per_second_with_1_mol_per_L_of_etchant": {"ωB97M-V": -3.2, "PBE0-D3(BJ)": -1.7, "r²SCAN-D4": -1.0, "LC-ωPBE-D3(BJ)": -0.4, "ωB97M-V in C-PCM": -4.7}}, {"celsius": 80, "barrier_by_ωB97M-V_kJ_per_mol": 92.2, "log10_of_the_rate_per_second_with_1_mol_per_L_of_etchant": {"ωB97M-V": -0.8, "PBE0-D3(BJ)": 0.5, "r²SCAN-D4": 1.1, "LC-ωPBE-D3(BJ)": 1.6, "ωB97M-V in C-PCM": -2.0}}, {"celsius": 160, "barrier_by_ωB97M-V_kJ_per_mol": 94.6, "log10_of_the_rate_per_second_with_1_mol_per_L_of_etchant": {"ωB97M-V": 1.6, "PBE0-D3(BJ)": 2.7, "r²SCAN-D4": 3.2, "LC-ωPBE-D3(BJ)": 3.6, "ωB97M-V in C-PCM": 0.7}}], "net_reaction": {"about": "That bond's reaction with the neutral reagent, between separate molecules in the continuum with no explicit water, each at 1 mol/L but for water, which is pure. Against eight measured equilibria, ωB97M-V's net reactions are 28 kJ/mol (109%) too favourable for the four in which HF replaces a borate's OH, and 6 (47%) off on average for the rest.", "smiles": "O=P(O)(O)O + [OH][Ga]([OH])(<-[OH2])[SbH2] >> O=P(O)(O)[O][Ga]([OH])([OH])<-[OH2] + [SbH3]", "free_energy_at_25_C_kJ_per_mol": {"ωB97M-V": -35.5, "PBE0-D3(BJ)": -28.1, "r²SCAN-D4": -36.8, "LC-ωPBE-D3(BJ)": -38.8, "CCSD(T)": -32.3, "ωB97M-V in C-PCM": -40.6}, "energy_without_thermal_terms_by_ωB97M-V_kJ_per_mol": -39.2}, "other_saddles_or_held_points": {"about": "These are the structures' own B3LYP-D4 energies, with no thermal terms, above the reactants' complex. None is on the paths above.", "list": [{"between": ["the products' complex", "an intermediate with the bond whole, and no new group other than water on the metal"], "is_a_saddle": true, "energy_kJ_per_mol": 106.8, "changing_bonds_ang": ["Ga–O 2.62"]}, {"between": ["the reactants' complex", "an intermediate with the bond whole, and no new group other than water on the metal"], "is_a_saddle": true, "energy_kJ_per_mol": 116.2, "changing_bonds_ang": ["O–H 1.53", "Sb–H 1.82", "O–H 1.03", "O–H 1.44"]}]}, "starts_in_the_search": 8711, "doubts": ["Some of these results are doubtful; see the notes after them."], "series": ["Ga(OH)₂(H₂O) bound to an element of group V, in which what changes is the group that leaves", "M(OH)₂(H₂O)–SbH₂, in which what changes is the element M", "Ga(OH)₂(H₂O)–SbH₂ with each etchant"], "structures_ang": {"the separate cluster": ["O 2.271 0.459 0.178", "Ga 0.428 0.553 -0.038", "O 0.137 -1.399 -0.771", "O 0.292 1.519 -1.622", "Sb -1.274 0.820 1.944", "H 2.508 0.065 1.030", "H 0.437 -1.525 -1.690", "H -0.796 -1.676 -0.758", "H -0.625 1.777 -1.798", "H -0.851 -0.734 2.546", "H -2.528 0.141 0.980"], "the reactants' complex": ["O -0.016 1.085 1.018", "Ga -1.646 0.978 -0.096", "O -1.088 2.181 -1.410", "O -1.269 -0.754 -0.977", "Sb -3.843 0.898 1.309", "O 3.319 0.413 -2.582", "P 1.900 0.479 -1.847", "O 2.196 0.737 -0.386", "O 1.223 1.762 -2.494", "O 1.079 -0.751 -2.141", "O 2.618 -1.388 1.270", "O -1.363 -2.589 0.915", "O 0.268 -1.076 2.520", "H 0.844 1.011 0.492", "H -1.798 2.412 -2.027", "H -0.366 -0.796 -1.435", "H -1.312 -1.508 -0.311", "H -4.771 0.780 -0.134", "H -3.954 2.613 1.284", "H 3.274 0.157 -3.520", "H 0.028 0.340 1.687", "H 0.292 1.949 -2.112", "H 2.539 -0.619 0.650", "H 3.434 -1.233 1.769", "H -2.263 -2.641 1.274", "H -0.835 -2.120 1.606", "H 1.191 -1.259 2.189", "H 0.316 -1.062 3.488"], "saddle 1": ["O -0.438 1.840 2.329", "Ga -0.916 1.448 0.364", "O 0.846 1.358 -0.264", "O -1.453 -0.383 0.947", "Sb -2.818 3.054 -0.403", "O -0.373 -2.235 -2.437", "P -0.515 -0.741 -2.541", "O 0.907 -0.056 -2.368", "O -0.968 -0.354 -4.042", "O -1.515 -0.067 -1.633", "O 0.572 -1.844 1.748", "O 1.793 0.474 2.497", "O 1.299 -3.082 -0.500", "H 0.436 1.390 2.553", "H 1.459 1.067 0.432", "H -0.699 -0.957 1.301", "H -1.675 -0.746 0.057", "H -1.870 3.538 -1.752", "H -2.176 4.334 0.551", "H 0.697 -2.777 -1.234", "H 0.954 0.530 -1.520", "H -0.498 -0.851 -4.732", "H -0.324 2.786 2.515", "H 0.879 -2.325 0.925", "H 2.360 0.407 3.280", "H 1.467 -0.441 2.308", "H 2.191 -2.839 -0.790", "H 0.379 -2.529 2.406"], "intermediate 1": ["O 1.405 1.147 -0.066", "Ga 0.611 -0.337 -1.073", "O -0.847 0.437 -1.983", "O -0.228 2.703 1.264", "Sb 2.476 -1.871 -2.062", "O -2.668 -0.273 1.145", "P -1.951 -1.480 0.404", "O -2.487 -1.461 -1.096", "O -2.295 -2.751 1.080", "O -0.438 -1.156 0.334", "O 1.469 -2.015 2.149", "O 3.113 0.087 1.613", "O -2.295 1.929 -0.300", "H 2.104 0.805 0.579", "H -0.669 0.627 -2.916", "H 0.006 3.640 1.177", "H -1.054 2.585 0.734", "H 2.805 -0.717 -3.295", "H 1.325 -2.664 -3.063", "H 0.785 1.756 0.452", "H -2.026 -0.754 -1.637", "H -2.589 0.602 0.659", "H 0.712 -1.762 1.574", "H 1.115 -2.009 3.051", "H 2.586 -0.718 1.860", "H 3.894 -0.252 1.148", "H -3.053 2.398 -0.678", "H -1.804 1.504 -1.057"], "saddle 2": ["O -0.126 2.115 0.923", "Ga 0.247 1.299 -0.711", "O -1.084 1.930 -1.844", "O -3.372 0.729 -0.951", "Sb 2.768 1.196 -1.406", "O 0.756 -1.355 1.621", "P 0.202 -1.798 0.202", "O 1.225 -2.661 -0.457", "O -1.119 -2.632 0.442", "O -0.234 -0.542 -0.565", "O 3.696 -1.877 -0.963", "O -2.967 -0.958 1.190", "O -0.971 0.332 2.657", "H 0.655 2.560 1.285", "H -0.937 1.666 -2.765", "H -3.999 1.442 -0.758", "H -2.558 1.186 -1.292", "H 2.937 1.792 -2.975", "H 3.625 2.373 -0.553", "H 0.134 -0.741 2.124", "H -2.400 -0.448 1.812", "H -1.903 -2.038 0.715", "H 3.446 -0.497 -1.211", "H 2.764 -2.210 -0.778", "H 3.953 -2.266 -1.816", "H -3.121 -0.341 0.431", "H -0.935 0.647 3.572", "H -0.682 1.096 2.070"], "intermediate 2": ["O 0.805 -2.505 -0.131", "Ga 1.358 -0.773 0.203", "O 3.110 -0.323 -0.196", "O 3.049 2.343 -0.590", "Sb 0.833 -0.031 2.702", "O 0.699 2.616 -1.641", "P -0.338 1.528 -1.170", "O -1.058 1.904 0.084", "O 0.386 0.165 -1.082", "O -1.287 1.447 -2.426", "O -2.945 -0.545 -2.223", "O -1.868 -2.283 -0.405", "O -2.209 -0.200 1.480", "H -0.890 -2.451 -0.324", "H 3.734 -0.613 0.487", "H 3.142 1.368 -0.401", "H 3.111 2.780 0.274", "H 2.234 0.161 3.621", "H -0.040 -1.114 3.640", "H 1.621 2.539 -1.209", "H 0.052 1.429 2.962", "H -2.134 -0.959 0.865", "H -3.783 -0.276 -1.816", "H 1.063 -3.120 0.572", "H -2.547 -1.193 -1.588", "H -1.972 0.697 -2.357", "H -2.300 -3.145 -0.314", "H -1.826 0.556 0.982"], "saddle 3": ["O 0.424 1.531 -1.280", "Ga 0.660 0.235 0.270", "O 2.496 0.114 -0.026", "O 0.786 -1.283 1.664", "Sb 0.322 -2.142 -1.958", "O -1.855 1.798 1.853", "P -2.384 0.750 0.891", "O -3.186 -0.295 1.833", "O -3.308 1.229 -0.200", "O -1.204 -0.070 0.278", "O -1.900 1.490 -2.456", "O 3.403 -1.193 2.123", "O 0.656 1.643 1.671", "H 1.135 1.506 -1.940", "H 2.698 -0.227 -0.910", "H 0.166 -1.209 2.408", "H 1.709 -1.373 2.035", "H -0.586 -3.525 -1.520", "H 1.476 -3.053 -2.836", "H 3.880 -2.012 1.916", "H -3.694 -0.953 1.329", "H -0.461 1.517 -1.778", "H -2.497 1.419 -1.657", "H -0.636 -1.830 -3.342", "H 3.289 -0.721 1.254", "H -2.118 2.341 -2.866", "H -0.346 1.838 1.846", "H 1.075 2.476 1.398"], "the products' complex": ["O 2.921 0.429 0.475", "Ga 1.199 0.674 1.021", "O 0.417 2.334 0.886", "O 1.061 0.316 2.928", "Sb 0.788 1.685 -2.806", "O -1.914 -1.552 1.299", "P -1.181 -1.223 0.039", "O -1.107 -2.496 -0.878", "O -1.934 -0.156 -0.842", "O 0.273 -0.746 0.258", "O -0.627 -1.438 3.601", "O 0.263 -2.310 -3.090", "O -2.182 2.138 0.306", "H 3.487 1.175 0.723", "H 0.727 2.787 0.084", "H 0.916 1.102 3.480", "H 0.380 -0.413 3.228", "H -0.489 0.920 -3.664", "H 1.602 2.063 -4.275", "H 0.650 -1.418 -3.148", "H -0.563 -2.410 -1.728", "H -2.077 0.749 -0.389", "H -1.139 -1.555 2.749", "H 1.648 0.201 -2.674", "H 1.026 -2.910 -3.079", "H -0.203 -2.293 3.775", "H -2.705 2.086 1.120", "H -1.235 2.261 0.600"]}, "notes_on_the_results": {"doubts": ["For saddle 3: the surface is so flat that the vibrations don't confirm it as a saddle."]}, "run_times": ["search by a learned potential (OrbMol-v2) plus a model of solvation (28 atoms): 1,009 s on 32 vCPUs (Intel Xeon).", "convergence of saddles, with the descents to their ends, by B3LYP-D4 in C-PCM water, in PySCF, 6 runs (28 atoms): 725 to 1,229 s each on 16 vCPUs (AMD EPYC, Intel Xeon).", "relaxation of the lowest candidates by B3LYP-D4 in C-PCM water, in PySCF, 7 runs (28 atoms): 118 to 947 s each on 16 vCPUs (AMD EPYC, Intel Xeon).", "search by a learned potential (OrbMol-v2) plus a model of solvation, 6 runs (11 to 28 atoms): 111 to 3,086 s each on 16 vCPUs (AMD EPYC, Intel Xeon).", "vibrations by B3LYP-D4 in C-PCM water, in PySCF, 7 runs (28 atoms): 784 to 1,274 s each on 32 vCPUs (AMD EPYC, Intel Xeon).", "def2-TZVPD single points in PySCF, in four functionals in SMD water, and in ωB97M-V also in C-PCM and a vacuum, 11 runs (28 atoms): 608 to 886 s each on 8 vCPUs (AMD EPYC).", "relaxation of the lowest candidates by B3LYP-D4 in C-PCM water, in PySCF, 5 runs (4 to 17 atoms): 12 to 276 s each on 4 vCPUs (AMD EPYC, Intel Xeon).", "vibrations by B3LYP-D4 in C-PCM water, in PySCF, 3 runs (4 to 11 atoms): 13 to 297 s each on 4 vCPUs (AMD EPYC).", "vibrations by B3LYP-D4 in C-PCM water, in PySCF, 3 runs (15 to 17 atoms): 212 to 239 s each on 16 vCPUs (AMD EPYC).", "def2-TZVPD single points in PySCF, in four functionals in SMD water, and in ωB97M-V also in C-PCM and a vacuum, 6 runs (4 to 17 atoms): 24 to 293 s each on 4 vCPUs (AMD EPYC, Intel Xeon).", "search by a learned potential (OrbMol-v2) plus a model of solvation, 2 runs (4 to 8 atoms): 12 to 161 s each on 4 vCPUs (AMD EPYC).", "relaxation of the lowest candidates by B3LYP-D4 in C-PCM water, in PySCF (15 atoms): 332 s on 8 vCPUs (AMD EPYC)."]}